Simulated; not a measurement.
{"formula": "MoI3", "space_group": "P6_3/mcm", "property": "lattice thermal conductivity", "of": {"temperature_K": 600}, "method": {"name": "the phonons' Boltzmann equation with three-phonon, four-phonon and isotope scattering but none by spins, and wave-like tunnelling between branches, on forces from r²SCAN+U+rVV10", "program": "The DFT code, phono3py 4.13 and FourPhonon 1.3, with our own scripts for the force constants", "known_error": "In our test of r²SCAN+rVV10 near 300 K on 14 crystals of layers or chains, and none of molecules, it was typically a factor of 1.4 from the measured value, and mostly too high. None of those was a metal or a magnet, or held hydrogen."}, "notes": ["The conductivity is a mean over directions, for the perfect lattice as it is at 0 K, whether or not that survives to this temperature.", "The force constants were fitted to the forces in 40 randomly displaced supercells, with Born charges found by perturbation theory with PBEsol+U, on the crystal as relaxed in that, with a U of 4.38 eV on Mo.", "Across weak bonds the value is the least sure: in three layered crystals, other random supercells moved it by 11 to 24%, and the ratio of the best direction to the worst by up to 37%.", "The strongest bonds set the cubic forces' share, which says little of a loosely held atom.", "The carriers' medians are weighted by the heat that each mode carries, and that of the free path needn't be the product of the other two. These medians follow whichever modes still carry the heat, so more scattering can raise them.", "The carriers' speed along a direction is only its part that way, and the figures that name no direction are of the mean.", "Branches are counted from the lowest at each wavevector.", "The phonons' mesh has 1,331 wavevectors, and a listed mode's share of the heat is that of all its equivalent wavevectors together. The modes nearest Γ also stand for the longer waves that the mesh misses, so their shares, and those of the lowest frequencies, depend on the mesh. The four-phonon rates are sampled at random, so the lifetime and share of a mode that is scattered mostly that way can be far off.", "Tunnelling between branches is in the conductivity, and is left out of the shares of the heat and of the medians.", "The heat capacity and the diffusivity too are the vibrations' alone.", "Wavevectors q are in the reciprocal axes of the conventional cell.", "The values leave out spin–orbit coupling.", "The remaining notes are on the crystal's structure and ground state.", "r²SCAN+U+rVV10 can choose the wrong magnetic order, or give one to a crystal that really has none."], "caution": "Some of these results are doubtful; see the notes after them.", "values": {"conductivity_W_per_m_K": 1.1, "conductivity_by_axis_W_per_m_K": {"a": 0.27, "b": 0.27, "c": 2.9}, "isotopically_pure_conductivity_W_per_m_K": 1.1, "conductivity_in_100_nm_grains_W_per_m_K": 0.96, "conductivity_by_axis_within_one_100_nm_grain_W_per_m_K": {"a": 0.24, "b": 0.24, "c": 2.4}, "frequency_below_which_heat_is_carried_in_100_nm_grains_cm-1": {"50%": 36, "90%": 121}, "percent_of_heat_by_the_lowest_three_branches_in_100_nm_grains": 57, "lattice_thermal_diffusivity_mm2_per_s": 1.0, "isochoric_heat_capacity_MJ_per_m3_K": 1.1, "heat_carriers": {"median_free_path_nm": 9.1, "median_speed_km_per_s": 1.8, "median_lifetime_ps": 5.4, "percent_of_heat_capacity_that_carries_half_the_heat": 2.9}, "heat_carriers_along_the_best_direction": {"median_speed_km_per_s": 2.0, "median_lifetime_ps": 5.1, "percent_of_heat_capacity_that_carries_half_the_heat": 2.1}, "heat_carriers_along_the_worst_direction": {"median_speed_km_per_s": 0.81, "median_lifetime_ps": 6.7, "percent_of_heat_capacity_that_carries_half_the_heat": 0.67}, "frequency_below_which_heat_is_carried_cm-1": {"50%": 28, "90%": 113}, "percent_of_heat_by_frequency_cm-1": {"0 to 20": 32, "20 to 40": 33, "40 to 60": 15, "60 to 80": 6, "80 to 100": 1, "100 to 120": 3, "120 to 140": 2, "140 to 160": 0, "160 to 180": 2, "180 to 200": 4, "over 200": 1}, "percent_of_heat_by_branch": {"1": 24, "2": 17, "3": 21, "4": 6, "5": 3, "6": 5, "7 to 24": 23}, "modes_that_carry_the_most_heat": [{"branch": 3, "at": "q = (1/11, 0, 1/11)", "equivalent_wavevectors": 12, "frequency_cm-1": 14, "speed_km_per_s": 2.6, "lifetime_ps": 35, "percent_of_heat": 4.2}, {"branch": 1, "at": "q = (2/11, 1/11, 1/11)", "equivalent_wavevectors": 24, "frequency_cm-1": 15, "speed_km_per_s": 2.3, "lifetime_ps": 21, "percent_of_heat": 2.9}, {"branch": 2, "at": "q = (1/11, 1/11, 1/11)", "equivalent_wavevectors": 12, "frequency_cm-1": 13, "speed_km_per_s": 2.3, "lifetime_ps": 23, "percent_of_heat": 1.7}, {"branch": 2, "at": "q = (2/11, 0, 1/11)", "equivalent_wavevectors": 12, "frequency_cm-1": 14, "speed_km_per_s": 2.4, "lifetime_ps": 22, "percent_of_heat": 1.7}, {"branch": 3, "at": "q = (1/11, 0, 2/11)", "equivalent_wavevectors": 12, "frequency_cm-1": 26, "speed_km_per_s": 2.7, "lifetime_ps": 15, "percent_of_heat": 1.6}, {"branch": 3, "at": "q = (0, 0, 1/11)", "equivalent_wavevectors": 2, "frequency_cm-1": 13, "speed_km_per_s": 2.9, "lifetime_ps": 57, "percent_of_heat": 1.6}, {"branch": 1, "at": "q = (3/11, 2/11, 1/11)", "equivalent_wavevectors": 24, "frequency_cm-1": 16, "speed_km_per_s": 2.1, "lifetime_ps": 14, "percent_of_heat": 1.5}, {"branch": 2, "at": "q = (4/11, 1/11, 2/11)", "equivalent_wavevectors": 24, "frequency_cm-1": 27, "speed_km_per_s": 2.4, "lifetime_ps": 9.7, "percent_of_heat": 1.4}], "heat_capacity_weighted_anharmonic_linewidth_percent_of_frequency": 3.1, "that_linewidth_without_four_phonon_scattering_percent": 1.8, "cubic_forces_at_classical_thermal_displacements_percent_of_harmonic": 28, "four_phonon_percent_of_heat_carrying_phonons_scattering": 37, "tunnelling_percent_of_conductivity": 5}, "structure": {"cell": {"a": 7.135, "c": 6.811}, "sites": [["Mo", "2b", 0, 0, 0], ["I", "6g", 0.3168, 0, 0.25]], "relaxed_in": "r²SCAN+U+rVV10 (U = 2.7 eV on Mo)", "starting_structure": "a calculated one from the Open Quantum Materials Database"}, "ground_state": {"method": "r²SCAN+U+rVV10", "program": "dft", "energy_above_hull_meV_per_atom": 26, "magnetic_order": "antiferromagnetic"}, "notes_on_the_results": {"notes": ["The forces are those of the antiferromagnetic state that was calculated, at 0 K. Its spins then have less symmetry than the crystal, so the fit averages the force constants over their domains, and misses the harmonic forces by 1.1%. Heat that the spins carry is left out, and so is their scattering of phonons. That scattering would lower the lattice's part, above all where the spins are disordered. In our test at 300 K, MnF₂, MnO and MnTe, and NiO and Fe₂O₃ with a U, came out at 0.7 to 1.4 times their measured conductivities, but Cr₂O₃ at 3.4 times.", "The conductivity would be 70% higher without four-phonon scattering, and 1% higher in the relaxation-time approximation.", "Our own correction for the longest sound waves, which phono3py's mesh samples poorly, gives 4% of the conductivity.", "The grains' walls are taken to scatter every phonon. The conductivity in grains includes 0.06 W/(m K) of tunnelling, which was calculated again with the walls' scattering added to the modes' widths. The values by axis within one grain include tunnelling.", "Tunnelling isn't calculated again for the mean values without four-phonon scattering and with one isotope of each element, but is held at 0.06 W/(m K).", "By the fitted force constants, the lowest optical mode at Γ is 39 cm⁻¹, moving the atoms mostly perpendicular to c, with 100% of its kinetic energy on I; and the lowest mode of the waves that double the cell, at M, is 11 cm⁻¹, moving the atoms mostly along c, with 80% of its kinetic energy on I and 20% on Mo. Under 40 cm⁻¹ the fit can be off by tens of cm⁻¹, and can hide a weak instability. A mode can be low because its atoms are heavy, so these shares needn't show which atom is held most loosely.", "A separate calculation of its harmonic spectrum, by frozen waves, found no imaginary mode at its own wavevectors.", "The remaining notes are on the crystal's structure and ground state.", "The crystal's relaxation began in space group Pmmn with 16 atoms in the primitive cell, and ended within 0.03 Å of the higher symmetry of space group P6_3/mcm.", "The crystal lies 26 meV per atom above another structure of this formula, one built by analogy with a form of CrI₃, in space group P3_112.", "A U works against bonds between atoms of Mo or W, and favours moments in their place. In this crystal, atoms of Mo or W have moments, and their polyhedra share edges or faces. Not all such neighbours really bond. But if these do, their moments, their couplings and the gap may be false, and a form with shorter bonds may be more stable.", "The gap in r²SCAN+U+rVV10 may be too narrow, but a U on Mo or W can also open a gap in a crystal that is really a metal."]}, "run_times": {"this_property": ["Drawing of randomly displaced supercells: 1 s on 4 vCPUs (AMD EPYC).", "r²SCAN+U+rVV10 single point, 44 runs (spin-polarised): from 17 s (48 atoms, 2 k-points) to 3.8 min (80 atoms, 6 k-points) on 16 vCPUs, summing to 31 min.", "PBEsol+U single point, 2 runs (spin-polarised): 19 s (8 atoms, 128 k-points) and 24 s (16 atoms, 18 k-points) on 4 vCPUs (AMD EPYC).", "PBEsol+U relaxation, 2 runs (16 atoms, spin-polarised): 22 s (18 k-points, 7 steps) and 27 s (64 k-points, 2 steps) on 16 vCPUs (AMD EPYC).", "PBEsol+U single point with band energies, 3 runs (8 atoms, 128 k-points, spin-polarised): from 15 s (bands at 61 k-points) to 25 s (bands at 77 k-points) on 16 vCPUs (AMD EPYC), summing to 58 s.", "PBEsol+U single point with band energies (8 atoms, 128 k-points, bands at 21 k-points, spin-polarised): 29 s on 4 vCPUs (AMD EPYC).", "PBEsol+U DFPT permittivity and Born charges with their ground state (8 atoms, 60 k-points, further k-points of its own for the field's response, spin-polarised): 47 s on 16 vCPUs (AMD EPYC).", "phono3py and FourPhonon, phonon Boltzmann transport with three-phonon scattering and randomly sampled four-phonon processes, after a fit of force constants to given forces (8 atoms, 1,331 three-phonon q-points): 2.4 min on 16 vCPUs (AMD EPYC).", "Together these used 9.8 vCPU-hours."]}}